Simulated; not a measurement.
{"formula": "Ba3Ga4O9", "space_group": "P-1", "property": "surface energy and band edges", "of": {"face": "(0 0 1)", "termination": "Ga, with 3 O at 0.19 Å, Ba at 0.68 Å and BaGaO at 1.02 Å beneath it as cut"}, "method": {"name": "r²SCAN on a slab, with HSE06 for the band edges that are marked so", "program": "dft", "known_error": "In our tests on ten faces, ionisation energies were on average 0.4 eV off in HSE06 and 0.8 in r²SCAN, and up to 1.1 and 1.7 too low (MgO), and seven faces' affinities 0.3 and 0.4 eV off on average, and up to 0.9 and 1.2; the surface energy is untested."}, "notes": ["The band edges are the crystal's own, and leave out the face's states in the gap.", "The cut breaks 7.1 Ba–O (2.70 to 2.94 Å) and 3.6 Ga–O (1.85 Å) bonds per nm², for the two new faces together.", "The slab is bare and stoichiometric. A learned potential (PET-OMat) chose its cut and starting positions, from which r²SCAN relaxed it, with its middle held. A reconstruction may have been missed.", "The remaining notes are on the crystal's structure and ground state.", "The gap in r²SCAN is typically 20 to 30% too narrow, by our tests."], "values": {"surface_energy_J_per_m2": 0.81, "ionisation_energy_eV": 5.74, "electron_affinity_eV": 2.13, "ionisation_energy_hse06_eV": 6.46, "electron_affinity_hse06_eV": 1.78, "gap_at_face_eV": 3.11, "filled_surface_states_above_valence_top_eV": 0.5, "tensile_surface_stress_averaged_over_directions_N_per_m": 0.5, "outer_atoms_move_out_from_slab_middle_A": {"Ga": -0.36}}, "structure": {"cell": {"a": 7.036, "b": 8.292, "c": 9.959, "alpha": 85.29, "beta": 73.96, "gamma": 73.74}, "sites": [["Ba", "2i", 0.053, 0.0558, 0.1884], ["Ba", "2i", 0.1789, 0.5629, 0.1584], ["Ba", "2i", 0.2962, 0.2181, 0.4654], ["Ga", "2i", 0.2592, 0.7321, 0.433], ["Ga", "2i", 0.3325, 0.5581, 0.7288], ["Ga", "2i", 0.407, 0.1803, 0.8032], ["Ga", "2i", 0.4356, 0.8171, 0.9127], ["O", "2i", 0.0348, 0.7996, 0.3651], ["O", "2i", 0.1925, 0.7173, 0.6246], ["O", "2i", 0.2211, 0.3786, 0.7754], ["O", "2i", 0.2638, 0.0286, 0.8887], ["O", "2i", 0.2846, 0.6718, 0.8927], ["O", "2i", 0.3048, 0.235, 0.1973], ["O", "2i", 0.3912, 0.5146, 0.361], ["O", "2i", 0.4122, 0.7927, 0.1027], ["O", "2i", 0.428, 0.8799, 0.3788]], "relaxed_in": "r²SCAN", "starting_structure": "a calculated one from the Materials Project", "slab": {"atoms": 96, "thickness_A": 28.7, "surface_cell": {"a": 7.04, "b": 8.29, "gamma": 73.7}}}, "ground_state": {"method": "r²SCAN", "program": "dft", "energy_above_hull_meV_per_atom": 0, "magnetic_order": "none"}, "run_times": {"this_property": ["The learned potential PET-OMat, first guess at the structure, which DFT may not use (32 atoms): 9 s on 4 vCPUs (AMD EPYC).", "The learned potential PET-OMat, screening and relaxations of candidate slabs, 3 runs (at most 128 atoms): from 1.9 min (1 face) to 18 min (16 faces) on 16 vCPUs, summing to 25 min.", "r²SCAN relaxation in a fixed cell (64 atoms, 4 k-points, cell with vacuum, 5 steps): 60 s on 16 vCPUs (AMD EPYC).", "r²SCAN relaxation in a fixed cell (64 atoms, 6 k-points, cell with vacuum, 7 steps): 4 s on one H100 GPU.", "r²SCAN single point, 2 runs: 13 s (32 atoms, 36 k-points) and 28 s (64 atoms, 9 k-points, cell with vacuum) on 16 vCPUs.", "r²SCAN single point, 2 runs (32 atoms): 16 s (3×3×3 k-mesh) and 54 s (36 k-points) on 4 vCPUs.", "r²SCAN single point (64 atoms, 9 k-points, cell with vacuum): 4 s on one H100 GPU.", "r²SCAN relaxation in a fixed cell, 4 runs (cell with vacuum): from 44 s (64 atoms, 6 k-points, 7 steps) to 2.2 min (96 atoms, 6 k-points, 7 steps) on 16 vCPUs (AMD EPYC), summing to 4.7 min.", "r²SCAN single point, 8 runs (cell with vacuum): from 14 s (64 atoms, 4 k-points) to 73 s (96 atoms, 9 k-points) on 16 vCPUs (AMD EPYC), summing to 5.4 min.", "r²SCAN single point with band energies, 4 runs: from 7 s (32 atoms, 18 k-points, bands at 1 k-point) to 2.6 min (96 atoms, 9 k-points, bands at 17 k-points, cell with vacuum) on 16 vCPUs (AMD EPYC), summing to 6.4 min.", "r²SCAN single point with band energies (32 atoms, 12 k-points, bands at 1 k-point): 14 s on 4 vCPUs (AMD EPYC).", "HSE06 single point with band energies (32 atoms, 12 k-points, bands at 1 k-point): 28 s on 16 vCPUs (AMD EPYC).", "HSE06 single point, 3 runs (64 atoms, 4 k-points, cell with vacuum): 71 s to 1.8 min each on 16 vCPUs (AMD EPYC), summing to 4.5 min.", "Together these used 13 vCPU-hours and 8 s of an H100.", "These runs were for 3 cuts of its faces together."]}}